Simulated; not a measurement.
{"formula": "V2MnRu5", "space_group": "I4/mmm", "property": "Mössbauer parameters", "of": {"nucleus": "99Ru"}, "method": {"name": "r²SCAN", "program": "dft", "known_error": "In our tests its isomer shifts missed 11 measured ones by 0.06 mm/s on average, of a range of 1.9."}, "notes": ["The parameters are for atoms at rest. Velocities are for the γ ray of 89.4 keV. The coupling is eQVzz, for the excited level's tabulated quadrupole moment Q of +231 mb (Stone, IAEA, INDC(NDS)-0833, 2021). A site's number counts its element's sites in the structure's order.", "The hyperfine field rests on the calculated magnetic order, leaves out its orbital and dipolar parts, which can be as large, and isn't given as a value. In our tests on two oxides, with parallel spins, it was 0.9 and 2.9 times the measured one.", "The isomer shift is against Ru metal, from the density at the nucleus by a straight line that is fitted to the measured shifts of 11 sites. Four of those are complex ions, which we calculated in salts of our own choice. We haven't compared this nucleus's calculated couplings with measured ones.", "The gradients are those of the magnetic state, whose order, uneven filling of the orbitals or slight distortion can give a site a gradient or an asymmetry that the structure's symmetry forbids.", "Where the asymmetry is near 1, the signs and Vzz's axis say little.", "The remaining notes are on the crystal's structure and ground state.", "r²SCAN can give a metal moments that are too large, or that the real one lacks, and can choose the wrong order."], "caution": "Some of these results are doubtful; see the notes after them.", "values": {"sites": {"Ru1": {"isomer_shift_mm_per_s": 0.12, "quadrupole_coupling_mm_per_s": -0.02, "contact_hyperfine_field_T": null}, "Ru2": {"isomer_shift_mm_per_s": 0.09, "quadrupole_coupling_mm_per_s": 0.17, "Vzz_1e21_V_per_m2": 2.13, "asymmetry": 0.99, "contact_hyperfine_field_T": null}}, "mean_isomer_shift_mm_per_s": 0.1}, "structure": {"cell": {"a": 5.405, "c": 7.356}, "sites": [["V", "4c", 0, 0.5, 0], ["Mn", "2a", 0, 0, 0], ["Ru", "2b", 0, 0, 0.5], ["Ru", "8f", 0.25, 0.25, 0.25]], "relaxed_in": "r²SCAN", "starting_structure": "a calculated one from the Alexandria database"}, "ground_state": {"method": "r²SCAN", "program": "dft", "energy_above_hull_meV_per_atom": 158, "magnetic_order": "ferrimagnetic", "kind_of_order_is_decided_in_this_method": false}, "notes_on_the_results": {"notes": ["At Ru1, a coarser mesh of k-points changes the quadrupole coupling by 0.01 mm/s.", "So its gradient, in 10²¹ V/m², isn't given as a value: Vzz = −0.30 along c and η = 0.", "At Ru1 the calculation gives a contact hyperfine field of +1.2 T, counted as positive along the crystal's net spin moment.", "At Ru2 the asymmetry is so near 1 that the quadrupole coupling and Vzz have no sign.", "At Ru2 the calculation gives a contact hyperfine field of −9.2 T, counted as positive along the crystal's net spin moment.", "By Löwdin's projections, Ru1's d orbitals hold 7.26 electrons, and dxy + dx²−y² − (dxz + dyz)/2 − dz² is +0.08, with z along the axis of Vzz; Ru2's d orbitals hold 7.32 electrons, and dxy + dx²−y² − (dxz + dyz)/2 − dz² is −0.09, with z along the axis of Vzz. These counts move charge from anions to cations, so they compare only between sites with like neighbours, and to about 0.03 electron. A positive imbalance makes Vzz more positive, but uneven p orbitals, which aren't counted, often outweigh it.", "The remaining notes are on the crystal's structure and ground state.", "The magnetic order is undecided, since the lowest states are too close to rank with confidence."]}, "run_times": {"this_property": ["r²SCAN single point with electric field gradients, 2 runs (8 atoms, spin-polarised): 39 s (12×12×12 k-mesh) and 58 s (16×16×16 k-mesh) on 16 vCPUs (AMD EPYC).", "r²SCAN single point (8 atoms, 1,024 k-points, spin-polarised): 4.1 min on 4 vCPUs (Intel Xeon).", "Together these used 42 vCPU-minutes."]}}